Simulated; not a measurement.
{"formula": "La2MgZrO6", "space_group": "P2_1/c", "property": "spin–orbit splittings at the band edges", "method": {"name": "r²SCAN with spin–orbit coupling", "program": "dft", "known_error": "In our tests on 11 semiconductors with no atom heavier than tellurium, r²SCAN's split-off energies were typically 5% under the measured ones (in Carrier and Wei, arXiv:cond-mat/0403409), while its gaps are usually too narrow, and its spin splittings have had only one test against measurement (Sakano et al., arXiv:1205.3005)."}, "notes": ["The bands, and so the gap, were made self-consistent with spin–orbit coupling, with no atom moved.", "The crystal has an inversion, which with time reversal keeps every level twofold, so no band's spins are split.", "Coordinates of k are in the reciprocal axes of the conventional cell.", "The remaining notes are on the crystal's structure and ground state.", "The gap in r²SCAN is typically 20 to 30% too narrow, by our tests."], "structure": {"cell": {"a": 5.671, "b": 5.784, "c": 9.856, "beta": 124.85}, "sites": [["La", "4e", 0.2377, 0.0435, 0.7488], ["Mg", "2a", 0, 0, 0], ["Zr", "2d", 0.5, 0, 0.5], ["O", "4e", 0.1548, 0.2035, 0.4498], ["O", "4e", 0.2432, 0.7061, 0.4471], ["O", "4e", 0.348, 0.0315, 0.2507]], "relaxed_in": "r²SCAN", "starting_structure": "a calculated one from the Alexandria database"}, "values": {"r²SCAN_gap_without_the_coupling_eV": 4.79, "r²SCAN_gap_with_the_coupling_eV": 4.8, "valence_top_at": "zone-boundary point k = (0.5, 0, 0)", "conduction_bottom_at": "Γ", "valence_spin_splitting_meV": 0, "valence_spin_splitting_coefficient_α_eV_Å": 0, "conduction_spin_splitting_meV": 0, "conduction_spin_splitting_coefficient_α_eV_Å": 0}, "ground_state": {"method": "r²SCAN", "program": "dft", "energy_above_hull_meV_per_atom": 4, "magnetic_order": "none"}, "notes_on_the_results": {"notes": ["Without the coupling, neither edge is a threefold level that lies clear of the other bands, so no split-off energy is given."]}, "run_times": {"this_property": ["r²SCAN+SOC single point with band energies (20 atoms, 36 k-points, with a search for the band edges over many further k-points): 18 s on 16 vCPUs (AMD EPYC)."]}}